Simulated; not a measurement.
{"formula": "SrCu2GeSe4", "space_group": "Ama2", "property": "point defect", "of": {"defect": "Co on Cu's site"}, "method": {"name": "DD-RSH-CAM supercell at one k-point, with the atoms held where r²SCAN left them after a search in PBEsol, and corrected for its size", "program": "VASP 6.6.1, with our DFT code for the band gap and the permittivities, and pydefect 0.10.1 for the correction", "known_error": "Only four levels of V to Ni in semiconductors were checked, which were 0.5 eV from measured ones on average and up to 1.2."}, "notes": ["Charges from +4 to −4 were calculated, in a supercell of 48 atoms whose images lie 10.8 Å apart. There, at one mean-value k-point, away from Γ, VASP relaxed 50 defect structures with PBEsol, and then, with r²SCAN, the best at each charge that the defect held. A relaxation stops, often at its first step in the second functional, once it is predicted to gain under 4 meV more in the first or 8 meV in the second, and that gain is counted. One that runs out of steps may have up to 50 meV left. The size correction (after Kumagai and Oba) uses a static permittivity of 11.5 to 12.7 by axis.", "Where Co has a partly filled d or f shell, its levels are less sure, since its structures and spins come from semilocal functionals, and a hybrid too can misplace such a shell.", "Only the nearest neighbours are listed, so longer bonds may be left out.", "The remaining notes are on the crystal's structure and ground state.", "r²SCAN puts Cu's and Ag's filled d levels too high, so such a compound's gap is typically 0.6 to 1.1 eV too narrow, and can close."], "caution": "Some of these results are doubtful; see the notes after them.", "values": {"host_band_gap_eV": 2.23, "stable_charges": [2, 1, 0], "further_charges_may_be_stable": true, "transition_levels": [{"charges": "+2/+1", "above_valence_band_eV": 0.46, "below_conduction_band_eV": 1.77}, {"charges": "+1/0", "above_valence_band_eV": null, "below_conduction_band_eV": null}]}, "structure": {"cell": {"a": 10.763, "b": 10.816, "c": 6.57}, "sites": [["Sr", "4a", 0, 0, 0], ["Cu", "8c", 0.1301, 0.2189, 0.4054], ["Ge", "4b", 0.25, 0.3536, 0.903], ["Se", "4b", 0.25, 0.0522, 0.2451], ["Se", "4b", 0.25, 0.3934, 0.2587], ["Se", "8c", 0.0765, 0.2471, 0.7589]], "relaxed_in": "r²SCAN", "starting_structure": "a calculated one from the Materials Project"}, "ground_state": {"method": "r²SCAN", "program": "our DFT code", "energy_above_hull_meV_per_atom": 12, "magnetic_order": "none"}, "notes_on_the_results": {"notes": ["VASP then ran DD-RSH-CAM on seven of the defect's structures and on the perfect cell, with the atoms held. Those are the states that were stable in r²SCAN or might become so, with any other spin that lay lowest in PBEsol but that neither of the two could hold, and the hybrid hasn't tested any other charge. The valence-band top is the perfect cell's highest level, moved by r²SCAN's step from its k-point to the true top, and the gap of 2.2 eV is DD-RSH-CAM's by our DFT code. DD-RSH-CAM's share of exact exchange falls from 100% at short range to 12% at long range, which is the inverse of the crystal's electronic permittivity, and is half way between at 0.4 Å. In our tests DD-RSH-CAM gives Cu₂O its measured gap, but makes those of CuCl, CuBr and CuI 0.5 to 0.8 eV too wide.", "As the Fermi level rises through the gap, the defect's charge goes from +2 to +1, then 0. (+2/+1) lies 0.46 eV above the valence-band top and 1.77 eV below the conduction-band bottom. (+1/0) isn't settled: at a charge of 0, a further electron may well be held like the one before it, but this method can't show by how much. It isn't known whether the defect can turn negative.", "Counting from the valence-band top, the study from r²SCAN's energies, in HSE06's gap of 1.7 eV, has (+1/0) at 0.75 eV. That puts (+1/0) 0.95 eV below HSE06's conduction-band bottom.", "At a charge of +2, with two unpaired electrons and 72% of the atoms' spin on one Co, it has 4 Se at 2.36 to 2.40 Å and 1 Cu at 2.67 Å, where Cu had 4 Se at 2.41 to 2.48 Å and 1 Cu at 2.58 Å. At a charge of +1, with three unpaired electrons and 96% of the atoms' spin on one Co, it has 4 Se at 2.41 to 2.45 Å and 1 Cu at 2.70 Å, where Cu had 4 Se at 2.41 to 2.48 Å and 1 Cu at 2.58 Å.", "At a charge of +2, DD-RSH-CAM leaves a force of 1.0 eV/Å, net of any in the perfect cell, on an atom, so that state might gain up to some tenths of an eV by relaxing.", "These further numbers aren't settled. By DD-RSH-CAM's own states, at +2, +1, 0, −1, −2, −3 and −4, (+1/0) lies 0.00 eV inside the conduction band."]}, "run_times": {"this_property": ["Our DFT code, r²SCAN DFPT permittivity and Born charges with their ground state (16 atoms, 75 k-points, 320-point k-mesh for the density and further k-points of its own for the field's response): 3.0 min on 16 vCPUs (AMD EPYC).", "Our DFT code, RPA@r²SCAN dielectric matrix at one q-point with its ground state (16 atoms, 3 k-points, 1,595 empty bands, 150 eV screening cutoff): 55 s on 16 vCPUs (AMD EPYC).", "Our DFT code, DD-RSH-CAM single point (16 atoms, 63 k-points): 5.5 min on 16 vCPUs (Intel Xeon).", "Our DFT code, DD-RSH-CAM's screened stand-in single point with band energies (16 atoms, 63 k-points, bands at 3 k-points): 5.1 min on 16 vCPUs (AMD EPYC).", "Our DFT code, r²SCAN single point (16 atoms, 32 k-points): 11 s on 4 vCPUs (Intel Xeon 6975P-C).", "Our DFT code, HSE06 single point with band energies (16 atoms, 63 k-points, bands at 3 k-points): 6.8 min on 16 vCPUs (Intel Xeon).", "Our DFT code, r²SCAN single point with band energies (16 atoms, 63 k-points, bands at 4 k-points): 29 s on 4 vCPUs (Intel Xeon).", "Our DFT code, r²SCAN DFPT Γ-point phonons, permittivity and Born charges with their ground state (16 atoms, 75 k-points, 320-point k-mesh for the density and further k-points of its own for the field's response): 8.2 min on 16 vCPUs (AMD EPYC).", "pydefect, finite-size charge corrections, 61 runs: 2 to 4 s each on 4 vCPUs, summing to 2.7 min.", "Its runs, timed or not, include those on the perfect crystal, and the semilocal search for the defect's structures."]}}